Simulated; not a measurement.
{"material": "amorphous SiO₂/largely crystalline HfO₂ with an oxide layer of 50% Bi and 50% Sn, at 3.6×10¹⁴ cations/cm²", "family": "thinner and thicker dipole layers between amorphous silica and largely crystalline hafnia", "design": {"dopant": "Bi", "codopant": "Sn", "share": 50, "cations": 4}, "added_cations_1e14_per_cm2": {"Bi": 1.81, "Sn": 1.81}, "method": "Learned potentials made this structure. NEP89 quenched the two films, and PET-MAD relaxed them, and then, with every mass set to 25 u, melted the middle of the stack at 5000 K, held it at 3200 K for 4.5 ps, cooled it to 1400 K in 9 ps and then to 100 K, and relaxed it. r²SCAN at 500 eV (PAW, Γ point, dipole correction) then relaxed it for up to 12 steps, towards 0.12 eV/Å. Atoms tagged 0 stayed where the potentials put them, and those tagged 2 moved as one body. The undoped stacks' and crystalline oxides' values were calculated beforehand in the DFT code, with the same PAW files. A threshold shift is the vacuum step of a blank, which is the same stack with a layer of HfO₂, less this stack's. The blank's layer has as many cations as this one. What HSE06 adds to the blank is taken from a blank with eight. No cell was tested for whether bonds still join the silica to the hafnia.", "check_against_measurements": "At this dose the method failed its check. With La, Al and Y, mean shifts from the blank were 0.165 V off, where predicting no shift gives 0.166, though the three came out in the measured order. From the stack with no layer, which wasn't the check's zero, they were 0.05 V off. The measured values were interpolated or scaled from other doses, and the other elements and quantities are unchecked at this one. No measured shift was compared for Bi. No measured shift was compared for Sn.", "limits": "There is no silicon channel, gate metal or fixed charge, and the layer was put at the interface by hand. The potentials have no explicit long-range electrostatics. PET-MAD's energies favour large dipoles more than r²SCAN's do, so it probably exaggerates differences between layers. The slab's free faces can set its gap. The melt's height is fixed by an assumed volume for each oxide, which the added thickness mostly repeats.", "note": "This is one small glass. Its step scatters from glass to glass by 0.6 to 1.2 V, depending on the layer, so only the mean of many is a prediction. A state's shares are as the DFT code divides it among the atoms, and another division would give other shares.", "zero_of_the_shifts": "The blank only adds HfO₂ to HfO₂, which should shift nothing, yet its vacuum step lies 0.21 ± 0.05 V from that of the stack with no layer, for an unknown cause. So the zero of these shifts is unsure by about that much, and those from the blank were mostly more negative than the measured ones. This layer's mean shift is negative from the blank and positive from the stack with no layer, so the calculation doesn't show which way it moves a threshold.", "threshold_shift_of_all_cells_V": {"mean": -0.192, "standard_error": 0.061, "cells": 123, "mean_from_the_stack_with_no_layer": 0.01}, "r2SCAN": {"vacuum_step_hafnia_less_silica_eV": -1.145, "slab_gap_eV": 3.768, "highest_filled_state_shares": {"O": 0.95, "Si": 0.0, "Hf": 0.05, "Sn": 0.0, "Bi": 0.0}, "lowest_empty_state_shares": {"O": 0.49, "Si": 0.02, "Hf": 0.07, "Sn": 0.23, "Bi": 0.2}, "threshold_shift_V": -0.103, "largest_force_left_eV_per_angstrom": 0.07, "dopants": {"Bi": {"effective_coordination_number": 3.33, "oxygen_bond_angstrom": 2.152, "share_of_its_oxygens_on_Si": 0.33, "share_of_its_oxygens_on_Hf": 0.67}, "Sn": {"effective_coordination_number": 4.57, "oxygen_bond_angstrom": 1.998, "share_of_its_oxygens_on_Si": 0.33, "share_of_its_oxygens_on_Hf": 0.56}}, "Si_O_Si_bridges": 45, "oxygens_on_one_Si": 6, "O_O_bonds": 0}, "structure_from_the_learned_potentials": {"cell_angstrom": [10.5, 10.5, 28.0], "elements": "O O O O O O O O O O Si O O Si O Si O Si Si Si O O Si O Si Si O O O O O O O O O Si Si Si Si O O O O Si Si Si Si O O O O O O Si O Si Si Si O Si Si O O O Si O O O O O O O Hf O O Hf O O O Hf Hf O Hf O Hf Hf Hf Hf O Hf O O Hf O O O Hf Hf Hf O O O O O O O O O O O O Hf Hf O Hf Hf O O O Hf O O Hf O O O O O Hf O O O O O O Hf O O Hf O O O O Hf O O O O Sn Sn O O O Bi Bi", "tags": "00000010100110011001011100111000000101111111001101010010101110101011111111121122221111221121212211222221111222121122121111112121212212212211222211111111111", "positions_angstrom": [[5.554, 1.892, 6.236], [6.562, 4.452, 5.728], [10.26, 9.547, 7.674], [0.335, 1.472, 8.792], [4.855, 10.169, 7.601], [3.696, 0.195, 5.26], [9.991, 3.909, 13.582], [0.95, 10.071, 5.347], [3.872, 0.763, 14.098], [6.982, 8.707, 7.702], [5.445, 3.518, 6.53], [3.261, 8.827, 13.324], [4.508, 0.995, 11.338], [2.313, 3.588, 6.164], [0.058, 5.784, 7.939], [3.462, 7.211, 9.513], [7.423, 4.128, 12.505], [0.138, 5.9, 6.325], [1.889, 1.726, 8.396], [4.469, 9.792, 13.721], [4.656, 7.613, 8.506], [0.939, 8.379, 12.427], [1.67, 8.979, 13.75], [7.785, 3.302, 9.432], [2.177, 0.62, 5.72], [10.296, 10.442, 9.002], [9.153, 5.241, 11.344], [2.333, 1.985, 12.336], [9.269, 2.473, 11.398], [8.821, 9.131, 5.643], [3.919, 3.954, 6.073], [5.776, 3.847, 8.12], [0.394, 7.495, 5.975], [2.238, 0.575, 7.329], [6.264, 9.827, 5.46], [5.837, 0.131, 11.187], [7.304, 8.705, 6.088], [3.346, 2.036, 11.072], [1.014, 5.992, 9.237], [2.874, 5.008, 12.816], [8.785, 0.555, 9.443], [3.882, 6.142, 10.649], [2.714, 8.43, 10.318], [2.992, 4.901, 11.222], [7.601, 5.665, 6.17], [6.919, 4.729, 8.924], [8.244, 1.917, 10.226], [5.239, 9.14, 15.012], [7.612, 5.646, 7.793], [2.378, 6.537, 8.522], [9.173, 5.46, 5.724], [8.412, 4.381, 18.844], [2.057, 3.175, 7.712], [10.387, 9.056, 6.131], [0.48, 9.778, 10.274], [5.102, 0.3, 6.116], [7.547, 5.548, 11.638], [5.566, 8.991, 8.466], [1.568, 4.891, 10.345], [2.342, 1.353, 13.836], [9.072, 3.84, 12.264], [7.103, 7.134, 5.634], [7.207, 6.817, 12.549], [1.957, 2.213, 5.298], [1.15, 8.425, 10.826], [1.336, 4.87, 5.814], [5.79, 9.535, 9.99], [6.671, 5.588, 10.252], [3.821, 3.552, 10.861], [0.378, 7.193, 10.127], [2.754, 1.505, 9.693], [7.028, 1.192, 11.075], [4.802, 3.054, 17.142], [1.35, 0.086, 13.899], [10.011, 6.684, 16.908], [1.332, 7.208, 21.208], [4.817, 6.942, 19.085], [10.077, 4.031, 16.832], [8.331, 5.843, 22.683], [10.082, 4.544, 22.312], [4.834, 1.959, 21.211], [4.834, 5.84, 22.68], [10.115, 5.513, 18.596], [8.274, 1.698, 19.08], [1.343, 2.782, 17.369], [8.392, 8.117, 17.383], [6.58, 9.792, 22.31], [6.584, 4.547, 22.31], [8.148, 5.31, 15.19], [6.591, 0.351, 18.626], [6.58, 8.32, 20.918], [1.266, 4.315, 18.784], [1.331, 1.958, 21.212], [1.29, 6.907, 18.946], [1.33, 8.648, 22.733], [8.33, 0.59, 22.687], [4.803, 8.203, 17.45], [10.107, 0.17, 18.605], [10.08, 9.794, 22.311], [3.082, 3.069, 20.926], [10.082, 3.07, 20.924], [8.328, 8.649, 22.73], [4.835, 3.4, 22.737], [3.116, 1.672, 17.15], [1.375, 9.644, 18.729], [3.191, 6.904, 17.081], [1.313, 8.296, 15.13], [4.828, 0.59, 22.682], [10.082, 8.319, 20.92], [3.082, 8.321, 20.92], [4.747, 4.438, 18.67], [8.331, 7.208, 21.205], [3.005, 5.548, 18.556], [10.051, 1.585, 17.147], [4.831, 7.208, 21.206], [3.083, 4.544, 22.313], [1.346, 1.653, 19.056], [1.332, 5.839, 22.681], [6.663, 9.422, 17.07], [6.566, 5.491, 18.602], [10.05, 9.246, 17.078], [6.491, 6.88, 17.127], [1.417, 8.216, 17.14], [3.154, 9.39, 17.04], [8.332, 3.401, 22.737], [8.329, 9.639, 18.857], [10.079, 5.791, 20.725], [7.97, 8.153, 15.2], [8.332, 1.957, 21.212], [4.927, 1.701, 18.997], [1.331, 3.397, 22.74], [3.074, 0.542, 20.726], [6.729, 1.551, 16.925], [3.082, 5.793, 20.726], [10.077, 0.541, 20.727], [3.132, 0.28, 18.594], [4.831, 8.648, 22.734], [6.579, 0.542, 20.726], [8.329, 2.889, 17.46], [4.886, 9.643, 18.867], [1.328, 0.589, 22.685], [6.583, 5.792, 20.723], [6.584, 3.07, 20.923], [3.08, 9.795, 22.311], [1.927, 2.541, 14.878], [1.451, 5.583, 15.152], [2.904, 4.158, 16.948], [6.648, 4.033, 17.152], [2.897, 4.348, 14.698], [10.067, 5.214, 15.145], [8.366, 6.897, 19.026], [5.765, 9.87, 12.674], [4.705, 3.785, 15.2], [7.14, 10.089, 15.095], [6.626, 6.497, 14.577]]}, "structure_after_r2SCAN": {"cell_angstrom": [10.5, 10.5, 28.0], "elements": "O O O O O O O O O O Si O O Si O Si O Si Si Si O O Si O Si Si O O O O O O O O O Si Si Si Si O O O O Si Si Si Si O O O O O O Si O Si Si Si O Si Si O O O Si O O O O O O O Hf O O Hf O O O Hf Hf O Hf O Hf Hf Hf Hf O Hf O O Hf O O O Hf Hf Hf O O O O O O O O O O O O Hf Hf O Hf Hf O O O Hf O O Hf O O O O O Hf O O O O O O Hf O O Hf O O O O Hf O O O O Sn Sn O O O Bi Bi", "tags": "00000010100110011001011100111000000101111111001101010010101110101011111111121122221111221121212211222221111222121122121111112121212212212211222211111111111", "positions_angstrom": [[5.554, 1.892, 6.236], [6.562, 4.452, 5.728], [10.26, 9.547, 7.674], [0.335, 1.472, 8.792], [4.855, 10.169, 7.601], [3.696, 0.195, 5.26], [10.226, 3.963, 13.363], [0.95, 10.071, 5.347], [3.955, 0.681, 14.07], [6.982, 8.707, 7.702], [5.445, 3.518, 6.53], [3.362, 8.789, 13.211], [4.554, 0.965, 11.272], [2.313, 3.588, 6.164], [0.058, 5.784, 7.939], [3.46, 7.195, 9.48], [7.607, 4.197, 12.451], [0.138, 5.9, 6.325], [1.889, 1.726, 8.396], [4.572, 9.727, 13.669], [4.656, 7.613, 8.506], [0.99, 8.335, 12.362], [1.774, 8.918, 13.648], [7.804, 3.308, 9.395], [2.177, 0.62, 5.72], [10.296, 10.442, 9.002], [9.264, 5.218, 11.118], [2.427, 1.961, 12.32], [9.345, 2.459, 11.307], [8.821, 9.131, 5.643], [3.919, 3.954, 6.073], [5.776, 3.847, 8.12], [0.394, 7.495, 5.975], [2.238, 0.575, 7.329], [6.264, 9.827, 5.46], [5.9, 0.138, 11.145], [7.304, 8.705, 6.088], [3.398, 2.012, 11.028], [1.029, 5.966, 9.213], [2.907, 4.952, 12.727], [8.78, 0.545, 9.404], [3.892, 6.121, 10.6], [2.73, 8.434, 10.258], [3.023, 4.858, 11.139], [7.601, 5.665, 6.17], [6.919, 4.729, 8.924], [8.272, 1.923, 10.174], [5.386, 9.033, 14.906], [7.612, 5.646, 7.793], [2.387, 6.512, 8.489], [9.173, 5.46, 5.724], [8.626, 4.254, 18.613], [2.057, 3.175, 7.712], [10.387, 9.056, 6.131], [0.486, 9.777, 10.265], [5.102, 0.3, 6.116], [7.701, 5.588, 11.531], [5.566, 8.991, 8.466], [1.59, 4.842, 10.287], [2.438, 1.279, 13.792], [9.229, 3.868, 12.111], [7.103, 7.134, 5.634], [7.453, 6.872, 12.44], [1.957, 2.213, 5.298], [1.174, 8.418, 10.767], [1.336, 4.87, 5.814], [5.85, 9.525, 9.974], [6.689, 5.593, 10.245], [3.872, 3.522, 10.776], [0.41, 7.182, 10.086], [2.742, 1.469, 9.69], [7.06, 1.23, 11.044], [5.019, 2.93, 16.945], [1.436, 0.018, 13.827], [10.221, 6.588, 16.716], [1.559, 7.081, 20.972], [5.046, 6.823, 18.85], [10.285, 3.93, 16.615], [8.558, 5.715, 22.448], [10.309, 4.416, 22.077], [5.061, 1.832, 20.975], [5.061, 5.712, 22.444], [10.328, 5.382, 18.384], [8.491, 1.584, 18.836], [1.552, 2.674, 17.142], [8.606, 8.018, 17.182], [6.807, 9.665, 22.074], [6.812, 4.419, 22.075], [8.372, 5.22, 15.063], [6.814, 0.236, 18.399], [6.807, 8.192, 20.682], [1.486, 4.204, 18.558], [1.558, 1.83, 20.977], [1.51, 6.785, 18.731], [1.558, 8.521, 22.498], [8.557, 0.463, 22.452], [5.011, 8.111, 17.214], [10.317, 0.067, 18.38], [10.307, 9.666, 22.075], [3.31, 2.942, 20.691], [10.309, 2.942, 20.689], [8.556, 8.522, 22.494], [5.062, 3.272, 22.502], [3.337, 1.557, 16.942], [1.58, 9.523, 18.531], [3.42, 6.793, 16.866], [1.437, 8.162, 14.982], [5.055, 0.463, 22.447], [10.309, 8.192, 20.685], [3.309, 8.193, 20.685], [4.969, 4.314, 18.473], [8.558, 7.08, 20.97], [3.24, 5.438, 18.341], [10.273, 1.479, 16.918], [5.058, 7.08, 20.971], [3.31, 4.416, 22.077], [1.559, 1.527, 18.823], [1.56, 5.711, 22.446], [6.889, 9.306, 16.87], [6.777, 5.371, 18.375], [10.257, 9.149, 16.876], [6.696, 6.762, 16.895], [1.622, 8.093, 16.978], [3.342, 9.278, 16.822], [8.56, 3.273, 22.502], [8.542, 9.518, 18.658], [10.306, 5.663, 20.49], [8.172, 8.056, 15.011], [8.559, 1.83, 20.977], [5.17, 1.59, 18.754], [1.558, 3.27, 22.505], [3.301, 0.414, 20.491], [6.976, 1.408, 16.659], [3.309, 5.665, 20.491], [10.304, 0.414, 20.492], [3.334, 0.16, 18.368], [5.058, 8.52, 22.498], [6.806, 0.414, 20.491], [8.546, 2.782, 17.218], [5.096, 9.534, 18.635], [1.556, 0.462, 22.449], [6.81, 5.664, 20.488], [6.812, 2.943, 20.688], [3.307, 9.668, 22.076], [2.018, 2.479, 14.818], [1.674, 5.498, 15.106], [3.159, 4.044, 16.763], [6.848, 3.91, 16.934], [3.087, 4.264, 14.574], [10.289, 5.184, 14.983], [8.575, 6.771, 18.801], [5.853, 9.867, 12.618], [4.887, 3.615, 14.966], [7.33, 9.993, 14.887], [6.836, 6.376, 14.433]]}, "run_times": ["melt and quench of 2 cells with the learned potential PET-MAD, 64 runs (155 atoms): 1,879 to 5,284 s each on 4 vCPUs (AMD EPYC, Intel Xeon).", "r²SCAN relaxation, 128 runs (155 atoms): 81 to 1,087 s each on 16 vCPUs (AMD EPYC, Intel Xeon).", "HSE06 single point, 4 runs (155 atoms): 502 to 830 s each on 16 vCPUs (AMD EPYC, Intel Xeon)."]}